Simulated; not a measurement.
{"compound": "Mn(SiCl3)(CO)5", "formula": "C5Cl3MnO5Si", "g_per_mol": 329.4, "ligands_with_charges_guessed_from_their_bond_lengths": {"SiCl3": "Cl[Si-](Cl)Cl, bound by 1 Si", "CO": "[C-]#[O+], bound by 1 C"}, "crystal": "The start is a measured structure (at 102 K, Jeremy M. Higgins et al., 2008, doi:10.1021/ja8065122; COD 4108735). As it's used here, it's in P2_1/c and is made of molecules, with 8 C5Cl3MnO5Si in a primitive cell.", "method": "Plane-wave PAW DFT in VASP 6.6.1, at 520 eV, without spin–orbit coupling. rev-vdW-DF2 relaxed the crystal, with its cell and in its starting symmetry unless a mode at Γ proved clearly unstable, and the free molecule. r²SCAN-D4, r²SCAN+rVV10 and, in all but the dearest crystals, PBE0-D4 are single points on those structures. The compound is taken to stay this crystal and to evaporate whole: melting, other crystal forms, the loss of a ligand and decomposition weren't calculated, so a value doesn't show that it can be sublimed. Each molecule is in a cube that keeps it over 9 Å from its images, with a dipole correction. The crystal's k-mesh is 2×2×2 for its energies, in a primitive cell of 12.6×12.7×13.7 Å, and repeats over at least 10.5 Å for its relaxation. This crystal has no PBE0-D4, as it would probably have taken over 10 hours on the one machine of 32 CPUs that a run has. No larger or smaller molecule was tried in the vapour. Every method shares rev-vdW-DF2's harmonic vibrations. The crystal has no thermal expansion or disorder, which overstates the entropy of sublimation and the pressure. The gas is ideal, with one conformer and any mirror image. Above its melting point the real pressure is the liquid's, which is lower. The vibrations come from finite differences, of 0.007 Å in the gas and 0.015 Å in the crystal, in a cell of 120 atoms at one k-point, with Phonopy and no dipole–dipole correction. Imaginary modes count as real, and none as under 8 cm⁻¹. By our own approximation, each group that can turn has a weak further spring, so that its entropy tends to a free rotor's and doesn't grow without limit.", "known_errors": ["In a check against measurements, rev-vdW-DF2 met our marks for enthalpies and temperatures, but missed our mark for changes between like compounds. They're mostly halides, carbonyls, cyclopentadienyls and β-diketonates, with no amide or alkoxide. Some vibrations, single points and gases' shapes were redone after its first scores.", "On 69 measured crystals the enthalpy's mean error was 13% in rev-vdW-DF2, 13% in r²SCAN-D4, 19% in r²SCAN+rVV10 and 11% in PBE0-D4, with biases of +8%, +3%, +17% and +3%. Part of that is the measurements', as two of one compound differ by 13% on average, in the 39 that have several. In rev-vdW-DF2 the change between 92 like pairs was off by 14 kJ/mol (81% of its mean size), with the right sign in 40 of the 53 changes of 10 kJ/mol or more.", "On 29, the kelvins at which a measured pressure is reached were off by 8%, 12%, 8% and 12%, in that order of methods, and the pressures by a mean 1.0, 1.6, 1.0 and 1.7 powers of ten. For the 16 metal-organics, hypothetical packings included, log10 of the calculated pressure over the measured one averaged +1.2, +1.9, +0.1 and +2.4, and 9 M(acac)3's entropies of sublimation were 12 to 20% too high, which r²SCAN+rVV10's high enthalpies offset.", "Hypothetical packings were off by 24% in 25 enthalpies and 15% in 6 temperatures, in rev-vdW-DF2. The worst temperature, ZrBr4's, was off by -44%.", "A second DFT program, our DFT code, repeated 44 early crystals' static energies on the same structures. It differed by a mean 1.5% in r²SCAN+rVV10, but was always lower in rev-vdW-DF2: by 4 to 7% for compounds with carbon, and by up to 18% for halides.", "In small crystals, 680 eV (six tested) or finer grids (five) moved the static energies by 0.6% at most. Another 3 Å on the least vacuum and the mesh's least repeat (eleven) moved them by up to 0.3%, or 2% in SbI3. A larger cell for the vibrations moved six crystals' entropies by up to 1.6%, and their lowest optical modes by up to 7%, but in 39 whose first cell had forces of over 0.04 eV/Å it moved the entropy by up to 6%, and in 17 of those a low mode by 10 to 58%. ", "For a random 30 early molecules of over 35 atoms, a longer search of the gas's shapes, from another seed, gained at most 0.6 kJ/mol (0.3% of the static energy). "], "spin": {"net_unpaired_electrons": "0", "about": "No other spin of the crystal's own molecule was calculated."}, "sublimation": [{"change": "Mn(SiCl3)(CO)5, crystal → Mn(SiCl3)(CO)5, gas", "static_energy_kJ_per_mol": {"rev-vdW-DF2": 89.4, "r²SCAN-D4": 88.0, "r²SCAN+rVV10": 97.3, "range": "9.3 kJ/mol, 10% of their mean size"}, "enthalpy_at_298_K_kJ_per_mol": {"rev-vdW-DF2": 83.4, "r²SCAN-D4": 82.0, "r²SCAN+rVV10": 91.3, "range": "9.3 kJ/mol, 11% of their mean size"}, "entropy_at_298_K_and_1_bar_J_per_mol_K": 215, "zero_point_change_kJ_per_mol": -3.0}], "vapour_pressure_over_the_crystal": {"°C": [-25, 25, 75], "log10_Pa": {"r²SCAN-D4": [-1.1, 1.9, 3.9], "r²SCAN+rVV10": [-3.0, 0.2, 2.5]}, "K_at_which_it_is_133_Pa_(1_Torr)": {"rev-vdW-DF2": 309, "r²SCAN-D4": 304, "r²SCAN+rVV10": 338, "range": "34 K, 11% of their mean size"}}, "parts_of_the_first_static_energy_kJ_per_mol": {"parting_the_rigid_molecules_in_rev-vdW-DF2": 91.0, "their_relaxing_in_the_gas_in_rev-vdW-DF2": -1.6, "the_D4_term_of_r²SCAN-D4": 54.1}, "in_rev-vdW-DF2": {"mean_bonds_Å": {"measured": {"Mn–C": 1.867, "Mn–Si": 2.352}, "relaxed_crystal": {"Mn–C": 1.841, "Mn–Si": 2.385}, "gas": {"Mn–C": 1.839, "Mn–Si": 2.404}}, "crystal": {"density_g_per_cm3": 2.002, "short_contacts_between_molecules_Å": {"O···C": 3.16, "Cl···C": 3.49, "O···O": 2.94, "Mn···Cl": 4.19}, "lowest_optical_modes_at_Γ_cm-1": "22 28 30 31 31 33 34 34 34 36 37 38", "space_group": "P2_1/c", "hall_symbol": "-P 2ybc", "cell_Å_and_degrees": [13.749, 12.613, 12.701, 90.0, 97.013, 90.0], "fractional_sites": "Mn 0.1051 0.1902 0.4095; Mn 0.3941 0.6867 0.3761; Cl 0.1958 0.4034 0.2383; Cl 0.1357 0.4806 0.4686; Cl 0.9626 0.4190 0.2772; Cl 0.3123 0.9015 0.1790; Cl 0.5419 0.9152 0.2934; Cl 0.3607 0.9772 0.4273; Si 0.0995 0.3695 0.3492; Si 0.4018 0.8663 0.3192; O 0.1129 0.9688 0.4938; O 0.1982 0.1342 0.2154; O 0.3052 0.2446 0.5166; O 0.9067 0.1581 0.2869; O 0.0127 0.2765 0.5931; O 0.3883 0.4653 0.4585; O 0.2992 0.6338 0.1573; O 0.5867 0.6478 0.2947; O 0.2011 0.7492 0.4448; O 0.4977 0.7703 0.5803; C 0.1104 0.0543 0.4608; C 0.1622 0.1550 0.2900; C 0.2277 0.2242 0.4762; C 0.9830 0.1703 0.3341; C 0.0478 0.2427 0.5222; C 0.3891 0.5509 0.4259; C 0.3344 0.6537 0.2421; C 0.5131 0.6633 0.3266; C 0.2751 0.7245 0.4181; C 0.4578 0.7376 0.5016"}, "gas": {"Mn(SiCl3)(CO)5": {"search": "The learned potential OrbMol-v2 relaxed 32 shaken starts, with any groups turned, and no other isomer tried. DFT relaxed the shape that it has in the crystal's start, and the potential's lowest. They ended within 0.3 kJ/mol.", "ligand_atoms_at_bonding_distance": "Mn has 5 C and 1 Si", "dipole_D": 2.65, "symmetry_within_0.3_Å": {"symmetry_number": 1}, "lowest_modes_cm-1": "6i 58 61 65 89 92 95 100 102 111 126 130", "structure_Å": "Mn 0.791 -0.271 -0.695; Cl -0.278 0.751 2.758; Cl -2.362 -1.162 1.082; Cl -2.045 2.011 0.269; Si -0.953 0.345 0.840; O 2.894 -1.221 -2.590; O 2.773 1.029 1.137; O 0.906 -2.773 0.949; O 0.496 2.382 -2.054; O -1.444 -1.349 -2.373; C 2.082 -0.846 -1.857; C 2.002 0.522 0.444; C 0.853 -1.811 0.314; C 0.595 1.359 -1.528; C -0.587 -0.941 -1.717"}}}, "doubts": ["Some of these results are doubtful; see the notes after them."], "notes_on_the_results": {"doubts": ["Free Mn(SiCl3)(CO)5 has 1 mode under 15 cm⁻¹ in size. Unless it's only a group's turning, such a mode swings too far in the harmonic model, and each may overstate the pressure two to four times."]}, "run_times": ["r²SCAN single point on a molecule, to choose its spin, in VASP (15 atoms): 56 s on 16 vCPUs (AMD EPYC).", "rev-vdW-DF2 relaxation of a crystal and its cell in VASP (120 atoms): 6,733 s on 16 vCPUs (AMD EPYC).", "rev-vdW-DF2 force constants of a crystal by finite differences in VASP, 4 runs (120 atoms): 5,289 to 5,388 s each on 16 vCPUs (AMD EPYC).", "phonons and free energies from the force constants, in Phonopy (120 atoms): 4 s on 4 vCPUs (AMD EPYC).", "single points on a crystal, up to r²SCAN+rVV10, in VASP (120 atoms): 2,423 s on 16 vCPUs (AMD EPYC).", "rev-vdW-DF2 single point on a molecule in its crystal's shape, in VASP, 2 runs (15 atoms): 76 to 114 s each on 16 vCPUs (AMD EPYC).", "a search of a molecule's shapes, with the learned potential OrbMol-v2 (15 atoms): 37 s on 8 vCPUs (AMD EPYC).", "rev-vdW-DF2 relaxation of a molecule in VASP, 2 runs (15 atoms): 703 to 725 s each on 16 vCPUs (AMD EPYC).", "rev-vdW-DF2 force constants of a molecule by finite differences in VASP, 2 runs (15 atoms): 1,355 to 1,718 s each on 16 vCPUs (Intel Xeon).", "single points on a molecule, up to r²SCAN+rVV10, in VASP (15 atoms): 239 s on 16 vCPUs (AMD EPYC).", "single points on a molecule, up to PBE0, in VASP (15 atoms): 198 s on 16 vCPUs (Intel Xeon)."]}